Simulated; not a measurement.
{"material": "amorphous SiO₂/largely crystalline HfO₂ with an oxide layer of 50% Dy and 50% Mg", "family": "dipole layers between amorphous silica and largely crystalline hafnia", "design": {"dopant": "Mg", "codopant": "Dy", "share": 50}, "added_cations_1e14_per_cm2": {"Dy": 3.63, "Mg": 3.63}, "method": "Learned potentials made this structure. NEP89 quenched the two films, and PET-MAD relaxed them, and then, with every mass set to 25 u, melted the middle of the stack at 5000 K, held it at 3200 K for 4.5 ps, cooled it to 1400 K in 9 ps and then to 100 K, and relaxed it. r²SCAN in our DFT code at 500 eV (PAW, Γ point, dipole correction) then relaxed it for up to 12 steps, towards 0.12 eV/Å. Atoms tagged 0 stayed where the potentials put them, and those tagged 2 moved as one body. The undoped stacks' and crystalline oxides' values were calculated beforehand in our DFT code, with the same PAW files. A threshold shift is the vacuum step of a blank, which is the same stack with a layer of HfO₂, less this stack's. The learned potential is poor for open 4f shells, so it melted Y in place of Dy, and only the DFT relaxation tells the two apart. There Dy is trivalent, with its 4f electrons held in the core, so their levels are left out of the gap.", "check_against_measurements": "This method missed its check: for six elements, differences between mean shifts were 0.32 V off, where 0.25 was allowed and predicting no change gives 0.44. That supports a large change's direction, and not its size. The other quantities are unchecked. Measured with Dy alone, in other stacks: about −0.25 V from a 1 nm cap, of which an unknown share reached the interface (Van Elshocht et al., Journal of Vacuum Science and Technology B 27, 209, 2009).", "limits": "There is no silicon channel, gate metal or fixed charge, and the layer was put at the interface by hand. The potentials have no explicit long-range electrostatics. PET-MAD's energies favour large dipoles more than r²SCAN's do, so it probably exaggerates differences between layers. The slab's free faces can set its gap. The melt's height is fixed by an assumed volume for each oxide, which the added thickness mostly repeats.", "note": "This is one small glass. Its step scatters from glass to glass by 0.6 to 1.2 V, depending on the layer, so only the mean of many is a prediction. A state's shares are as our DFT code divides it among the atoms, and another division would give other shares.", "caution": "Some of these results are doubtful; see the notes after them.", "zero_of_the_shifts": "The blank only adds HfO₂ to HfO₂, which should shift nothing, yet its vacuum step lies 0.26 ± 0.05 V from that of the stack with no layer, for an unknown cause. So the zero of these shifts is unsure by about that much, and those from the blank were mostly more negative than the measured ones.", "threshold_shift_of_all_cells_V": {"mean": -0.388, "standard_error": 0.078, "cells": 128, "mean_from_the_stack_with_no_layer": -0.124}, "r2SCAN": {"vacuum_step_hafnia_less_silica_eV": -0.897, "slab_gap_eV": 3.923, "highest_filled_state_shares": {"Si": 0.0, "O": 0.92, "Hf": 0.0, "Dy": 0.07, "Mg": 0.0}, "lowest_empty_state_shares": {"Si": 0.06, "O": 0.57, "Hf": 0.28, "Dy": 0.06, "Mg": 0.02}, "threshold_shift_V": -0.37, "largest_force_left_eV_per_angstrom": 0.059, "dopants": {"Dy": {"effective_coordination_number": 4.64, "oxygen_bond_angstrom": 2.245, "share_of_its_oxygens_on_Si": 0.53, "share_of_its_oxygens_on_Hf": 0.47}, "Mg": {"effective_coordination_number": 4.32, "oxygen_bond_angstrom": 2.02, "share_of_its_oxygens_on_Si": 0.38, "share_of_its_oxygens_on_Hf": 0.56}}, "Si_O_Si_bridges": 43, "oxygens_on_one_Si": 10, "O_O_bonds": 0}, "structure_from_the_learned_potentials": {"cell_angstrom": [10.5, 10.5, 29.0], "elements": "Si O Si O O O O O O Si O O Si O O O Si O O O Si O O O Si O O O O O Si O Si Si Si Si Si Si O O O O O Si Si O O O Si O O Si O Si Si O O Si O Si O O O O Si O O O O O Si O O O O Hf O O O O Hf O O Hf O Hf Hf O O O O O Hf O Hf O Hf O Hf Hf Hf O Hf O Hf O Hf O Hf O O Hf O O Hf O Hf O O O O O O Hf Hf Hf Hf O O O O Hf O O O O O O O O O Hf O O Dy O O Mg Mg O Mg O O Dy O Dy O O Mg Dy O O", "tags": "110101100111101110000000111110101111000111001001001010011001101110010001122221121222121211112112111212122211222112112211121112211222222211112212111111111111111111", "positions_angstrom": [[9.662, 5.624, 11.351], [3.405, 3.424, 12.974], [9.562, 9.841, 6.702], [0.752, 5.996, 11.375], [8.583, 8.67, 6.094], [9.853, 1.323, 10.399], [0.198, 10.018, 12.114], [3.155, 3.699, 8.258], [9.185, 4.072, 5.998], [2.305, 6.478, 11.095], [0.925, 0.428, 14.518], [8.167, 3.231, 16.002], [8.115, 7.991, 9.822], [2.905, 9.26, 7.99], [3.739, 9.754, 10.414], [0.809, 2.256, 16.342], [2.485, 9.216, 9.552], [1.441, 1.63, 7.693], [7.373, 2.01, 6.177], [2.531, 6.176, 7.707], [7.741, 3.559, 6.629], [5.068, 5.57, 7.987], [2.299, 7.861, 5.767], [6.284, 1.317, 8.449], [1.175, 0.546, 12.92], [1.342, 2.99, 10.008], [8.835, 6.549, 10.238], [0.756, 2.058, 12.417], [6.485, 2.711, 13.016], [8.574, 0.166, 7.719], [6.769, 9.09, 12.349], [7.752, 3.458, 8.284], [4.113, 10.304, 11.868], [6.691, 2.68, 9.315], [3.49, 3.787, 14.536], [6.624, 1.51, 11.954], [7.122, 0.737, 7.192], [2.515, 6.272, 6.09], [0.587, 4.054, 7.713], [2.77, 0.135, 12.727], [4.985, 4.432, 14.772], [3.304, 5.488, 10.158], [2.121, 0.061, 5.789], [1.067, 1.28, 6.124], [7.485, 6.528, 13.519], [4.037, 5.784, 5.613], [10.129, 0.573, 5.79], [1.202, 10.168, 9.748], [3.575, 5.255, 8.542], [0.416, 9.106, 7.214], [5.575, 3.627, 9.965], [7.108, 8.424, 6.793], [9.681, 3.977, 11.169], [5.492, 5.781, 6.427], [1.964, 9.177, 6.664], [7.335, 0.096, 12.384], [9.255, 9.153, 10.004], [1.657, 3.068, 8.429], [7.347, 8.009, 8.353], [0.117, 2.634, 11.007], [8.85, 5.914, 12.782], [6.373, 9.893, 6.634], [2.108, 7.771, 10.142], [3.156, 6.635, 12.428], [10.3, 10.264, 10.536], [0.985, 2.749, 5.415], [1.237, 5.369, 5.542], [7.392, 2.009, 10.634], [6.233, 7.219, 6.161], [6.572, 4.59, 6.101], [0.334, 4.105, 6.112], [7.52, 6.099, 15.095], [0.868, 9.59, 19.056], [2.4, 8.209, 21.764], [0.637, 3.275, 23.58], [4.149, 7.095, 22.051], [5.895, 5.688, 21.566], [9.385, 1.52, 17.955], [4.057, 9.554, 19.258], [7.653, 0.468, 23.516], [5.954, 0.342, 19.335], [4.145, 3.279, 23.578], [0.644, 0.466, 23.522], [4.143, 1.844, 22.053], [3.726, 2.296, 15.417], [0.649, 7.092, 22.058], [9.352, 5.349, 19.495], [7.641, 3.278, 23.575], [5.456, 4.4, 17.602], [5.87, 1.797, 17.865], [3.044, 9.732, 16.607], [2.496, 7.114, 17.909], [9.391, 4.428, 23.153], [7.489, 8.181, 13.471], [5.844, 5.533, 19.399], [2.387, 0.432, 21.568], [9.397, 0.183, 19.402], [0.541, 6.868, 19.725], [4.189, 3.0, 18.34], [2.391, 4.427, 23.153], [2.471, 0.187, 19.526], [5.893, 2.96, 21.758], [0.374, 7.843, 17.926], [4.142, 5.719, 23.519], [0.639, 1.842, 22.051], [4.155, 8.527, 23.579], [7.562, 8.164, 18.312], [0.696, 4.353, 19.835], [5.894, 4.429, 23.147], [7.649, 8.528, 23.577], [5.9, 8.212, 21.756], [4.238, 8.36, 17.508], [0.653, 1.542, 19.907], [9.392, 5.688, 21.572], [2.46, 5.586, 19.464], [7.578, 4.372, 19.415], [9.402, 9.68, 23.149], [9.402, 8.21, 21.764], [4.182, 4.294, 19.842], [2.568, 1.535, 17.997], [7.645, 9.574, 19.72], [0.654, 8.524, 23.585], [2.437, 4.138, 17.976], [2.323, 1.001, 15.97], [0.745, 2.901, 18.317], [7.644, 1.844, 22.047], [5.902, 9.677, 23.148], [7.581, 6.884, 19.932], [6.037, 9.44, 17.722], [5.896, 0.435, 21.566], [7.64, 5.72, 23.525], [7.649, 7.095, 22.052], [4.146, 0.468, 23.521], [2.39, 2.956, 21.768], [9.398, 0.434, 21.561], [2.385, 5.684, 21.569], [4.234, 7.214, 15.649], [4.22, 1.579, 19.931], [5.956, 6.91, 17.792], [7.41, 0.711, 15.206], [0.643, 5.717, 23.53], [2.4, 9.677, 23.153], [7.654, 1.54, 19.887], [9.391, 2.962, 21.759], [9.385, 5.276, 16.02], [5.057, 1.079, 11.668], [4.167, 6.797, 19.914], [7.763, 2.81, 18.2], [5.664, 5.745, 16.096], [9.744, 4.17, 17.84], [2.388, 6.319, 15.997], [9.067, 6.659, 17.862], [0.504, 6.853, 16.17], [6.258, 2.422, 15.3], [2.305, 4.655, 15.124], [5.001, 4.33, 11.952], [6.955, 8.373, 10.905], [9.278, 9.218, 17.747], [4.492, 7.28, 13.618], [9.297, 1.257, 15.741], [6.06, 6.154, 12.839], [5.09, 9.148, 12.65]]}, "structure_after_r2SCAN": {"cell_angstrom": [10.5, 10.5, 29.0], "elements": "Si O Si O O O O O O Si O O Si O O O Si O O O Si O O O Si O O O O O Si O Si Si Si Si Si Si O O O O O Si Si O O O Si O O Si O Si Si O O Si O Si O O O O Si O O O O O Si O O O O Hf O O O O Hf O O Hf O Hf Hf O O O O O Hf O Hf O Hf O Hf Hf Hf O Hf O Hf O Hf O Hf O O Hf O O Hf O Hf O O O O O O Hf Hf Hf Hf O O O O Hf O O O O O O O O O Hf O O Dy O O Mg Mg O Mg O O Dy O Dy O O Mg Dy O O", "tags": "110101100111101110000000111110101111000111001001001010011001101110010001122221121222121211112112111212122211222112112211121112211222222211112212111111111111111111", "positions_angstrom": [[9.677, 5.631, 11.287], [3.294, 3.497, 12.718], [9.562, 9.841, 6.702], [0.756, 5.986, 11.304], [8.583, 8.67, 6.094], [9.835, 1.324, 10.323], [0.204, 9.972, 12.006], [3.155, 3.699, 8.258], [9.185, 4.072, 5.998], [2.284, 6.526, 11.048], [0.903, 0.319, 14.401], [8.297, 3.399, 15.581], [8.14, 8.015, 9.786], [2.905, 9.26, 7.99], [3.751, 9.732, 10.392], [0.893, 2.373, 15.904], [2.48, 9.237, 9.536], [1.441, 1.63, 7.693], [7.373, 2.01, 6.177], [2.531, 6.176, 7.707], [7.741, 3.559, 6.629], [5.068, 5.57, 7.987], [2.299, 7.861, 5.767], [6.284, 1.317, 8.449], [1.151, 0.504, 12.826], [1.331, 2.991, 10.002], [8.816, 6.555, 10.208], [0.677, 2.023, 12.386], [6.43, 2.863, 12.856], [8.574, 0.166, 7.719], [6.817, 9.22, 12.27], [7.752, 3.458, 8.284], [4.134, 10.373, 11.801], [6.667, 2.704, 9.279], [3.374, 3.93, 14.264], [6.612, 1.614, 11.869], [7.122, 0.737, 7.192], [2.515, 6.272, 6.09], [0.587, 4.054, 7.713], [2.782, 0.204, 12.658], [4.847, 4.682, 14.37], [3.311, 5.539, 10.143], [2.121, 0.061, 5.789], [1.067, 1.28, 6.124], [7.511, 6.645, 13.34], [4.037, 5.784, 5.613], [10.129, 0.573, 5.79], [1.241, 10.244, 9.698], [3.575, 5.255, 8.542], [0.416, 9.106, 7.214], [5.537, 3.643, 9.896], [7.108, 8.424, 6.793], [9.667, 3.983, 11.14], [5.492, 5.781, 6.427], [1.964, 9.177, 6.664], [7.364, 0.224, 12.304], [9.324, 9.132, 9.89], [1.657, 3.068, 8.429], [7.347, 8.009, 8.353], [0.085, 2.627, 10.966], [8.916, 5.971, 12.733], [6.373, 9.893, 6.634], [2.038, 7.802, 10.087], [3.114, 6.765, 12.375], [10.314, 10.275, 10.441], [0.985, 2.749, 5.415], [1.237, 5.369, 5.542], [7.426, 2.088, 10.575], [6.233, 7.219, 6.161], [6.572, 4.59, 6.101], [0.334, 4.105, 6.112], [7.504, 6.199, 14.892], [0.855, 9.754, 18.72], [2.488, 8.423, 21.263], [0.725, 3.49, 23.078], [4.237, 7.309, 21.549], [5.982, 5.903, 21.064], [9.477, 1.778, 17.541], [4.189, 9.737, 19.032], [7.741, 0.683, 23.014], [6.02, 0.515, 18.888], [4.233, 3.494, 23.076], [0.731, 0.68, 23.02], [4.23, 2.058, 21.551], [3.733, 2.503, 15.189], [0.737, 7.306, 21.556], [9.465, 5.595, 18.996], [7.728, 3.492, 23.074], [5.591, 4.512, 17.122], [5.927, 1.963, 17.414], [2.881, 9.869, 16.686], [2.454, 7.2, 17.461], [9.479, 4.642, 22.651], [7.581, 8.294, 13.346], [5.985, 5.684, 18.92], [2.475, 0.646, 21.066], [9.487, 0.38, 18.944], [0.597, 7.066, 19.246], [4.247, 3.182, 17.898], [2.478, 4.641, 22.651], [2.533, 0.315, 19.009], [5.98, 3.174, 21.256], [0.44, 8.085, 17.417], [4.229, 5.933, 23.017], [0.726, 2.056, 21.549], [4.243, 8.741, 23.078], [7.654, 8.384, 17.811], [0.766, 4.535, 19.39], [5.982, 4.643, 22.645], [7.736, 8.742, 23.076], [5.987, 8.426, 21.254], [4.285, 8.366, 17.433], [0.741, 1.733, 19.433], [9.48, 5.902, 21.07], [2.483, 5.743, 18.976], [7.704, 4.574, 18.931], [9.49, 9.894, 22.647], [9.49, 8.424, 21.262], [4.28, 4.537, 19.358], [2.611, 1.775, 17.607], [7.745, 9.768, 19.236], [0.741, 8.739, 23.083], [2.516, 4.311, 17.532], [2.372, 1.089, 15.686], [0.817, 3.091, 17.862], [7.732, 2.058, 21.545], [5.989, 9.891, 22.646], [7.688, 7.089, 19.43], [6.03, 9.574, 17.346], [5.984, 0.649, 21.064], [7.728, 5.935, 23.023], [7.736, 7.309, 21.55], [4.233, 0.683, 23.019], [2.478, 3.17, 21.266], [9.485, 0.649, 21.059], [2.473, 5.898, 21.068], [4.253, 7.409, 15.382], [4.294, 1.786, 19.448], [6.059, 7.06, 17.364], [7.362, 0.907, 14.989], [0.731, 5.931, 23.028], [2.488, 9.892, 22.651], [7.72, 1.741, 19.413], [9.479, 3.176, 21.257], [9.527, 5.466, 15.508], [5.063, 1.143, 11.558], [4.259, 7.078, 19.275], [7.847, 2.993, 17.783], [5.655, 5.924, 15.727], [9.915, 4.451, 17.334], [2.398, 6.57, 15.492], [9.176, 6.902, 17.36], [0.544, 7.176, 15.622], [6.294, 2.664, 15.115], [2.167, 4.807, 14.81], [4.978, 4.439, 11.864], [6.996, 8.499, 10.832], [9.347, 9.491, 17.22], [4.55, 7.417, 13.416], [9.318, 1.386, 15.382], [6.12, 6.312, 12.601], [5.144, 9.258, 12.586]]}, "notes_on_the_results": {"known_limit": "Where our DFT code holds a lanthanide's 4f shell in the core, it uses pslibrary's PAW files with an added f projector. That projector was set by agreement with VASP, so a repeat in VASP isn't wholly independent. "}, "run_times": ["melt and quench of 2 cells with the learned potential PET-MAD, 64 runs (162 atoms): 2,444 to 7,464 s each on 4 vCPUs (AMD EPYC, Intel Xeon).", "r²SCAN relaxation in our DFT code, 128 runs (162 atoms): 111 to 1,557 s each on 16 vCPUs (AMD EPYC, Intel Xeon).", "HSE06 single point in our DFT code, 4 runs (162 atoms): 434 to 1,188 s each on 16 vCPUs (AMD EPYC, Intel Xeon)."]}